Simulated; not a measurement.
{"formula": "Rb2KNi2F7", "space_group": "I4/mmm", "property": "band gap", "method": {"name": "HSE06, without phonons or spin–orbit coupling", "program": "dft", "known_error": "In our tests on 44 magnetic insulators of 3d metals, HSE06 missed the measured gap, mostly an edge of absorption, by 0.7 eV on average, and was usually too wide."}, "notes": ["Whether the gap is direct is judged in the zone of the magnetic cell, which is twice as large as the crystal's primitive cell and folds its bands.", "Excitations within a partly filled d shell can absorb light far below this gap.", "The remaining notes are on the crystal's structure and ground state.", "r²SCAN+U can choose the wrong magnetic order, or give one to a crystal that really has none."], "values": {"band_gap_eV": 6.26, "gap_type": "indirect, but nearly direct", "least_direct_gap_eV": 6.29, "sizes_of_the_largest_moments_within_atomic_spheres_μB": {"Ni": 1.75}}, "structure": {"cell": {"a": 4.057, "c": 21.719}, "sites": [["Rb", "4e", 0, 0, 0.184], ["K", "2a", 0, 0, 0], ["Ni", "4e", 0, 0, 0.4075], ["F", "2b", 0, 0, 0.5], ["F", "4e", 0, 0, 0.3154], ["F", "8g", 0, 0.5, 0.0908]], "relaxed_in": "r²SCAN+U (U = 2.4 eV on Ni)", "starting_structure": "a calculated one from the Alexandria database"}, "ground_state": {"method": "r²SCAN+U", "program": "dft", "energy_above_hull_meV_per_atom": 0, "band_gap_eV": 5.15, "magnetic_order": "antiferromagnetic"}, "run_times": {"this_property": ["HSE06 single point with band energies (24 atoms, 20 k-points, bands at 4 k-points, spin-polarised): 78 s on 16 vCPUs (Intel Xeon)."]}}